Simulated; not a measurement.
{"formula": "La12Fe5C15", "space_group": "P-62m", "property": "altermagnetism and spin splitting", "method": {"name": "r²SCAN", "program": "dft", "known_error": "Its classing of a given order agreed with a second analysis for all 137 antiferromagnets in our tests, so it is as sure as the calculated order and structure."}, "notes": ["The remaining notes are on the crystal's structure and ground state.", "r²SCAN puts the magnetic metals Cr, Fe and Co too low in energy beside many of their compounds, so one that has been made can seem unstable, most of all where that element is among its competing phases.", "r²SCAN can give a metal moments that are too large, or that the real one lacks, and can choose the wrong order."], "caution": "The crystal's structure or ground state is in some doubt; see the notes after the results.", "structure": {"cell": {"a": 10.88, "c": 5.481}, "sites": [["La", "3f", 0.2121, 0, 0], ["La", "3f", 0.5772, 0, 0], ["La", "6k", 0.1857, 0.4582, 0.5], ["Fe", "2c", "1/3", "2/3", 0], ["Fe", "3g", 0.8475, 0, 0.5], ["C", "3g", 0.1901, 0, 0.5], ["C", "3g", 0.5609, 0, 0.5], ["C", "3g", 0.6837, 0, 0.5], ["C", "6j", 0.193, 0.4848, 0]], "relaxed_in": "r²SCAN", "starting_structure": "a guess, made by putting other elements into a known structure and scaling its cell"}, "values": {"is_altermagnet": false, "largest_spin_moment_within_a_sphere_μB": 1.46}, "ground_state": {"method": "r²SCAN", "program": "dft", "energy_above_hull_meV_per_atom": 6, "magnetic_order": "antiferromagnetic", "kind_of_order_is_decided_in_this_method": false}, "notes_on_the_results": {"notes": ["In the calculated order, spins are opposed in 2/3 of the Fe2–Fe2 pairs at 2.87 Å. An element's sites are numbered as they come in the structure. The real crystal's pattern can be another.", "It isn't an altermagnet, since a translation takes one spin's atoms to the other's, which makes the two spins' bands the same at every k-point. None of the orders that were searched is one.", "The remaining notes are on the crystal's structure and ground state.", "The magnetic order is undecided, since the lowest states are too close to rank with confidence.", "A non-collinear magnetic order, of which none was calculated, is likely to be lower.", "In its magnetic order, a distortion shifts atoms by up to 0.02 Å, which is averaged out in the structure that is given."]}}